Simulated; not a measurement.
{"material": "amorphous Si₆₉Al₁₆Ti₁₅ oxide", "family": "silicate glasses and oxynitrides", "design": {"base": "Si", "second": "Al", "second_percent": 16, "third": "Ti", "third_percent": 15, "fourth": null, "fourth_percent": 0, "nitrogen": 0}, "nominal_atomic_percent": {"Al": 5.48, "O": 65.75, "Si": 23.63, "Ti": 5.14}, "method": "One cell of this glass, which learned potentials quenched from the melt and DFT then relaxed. One cell's values scatter about the glass's. Springs kept the hot anions from pairing. So fast a quench leaves more disorder than a real glass has, and the composition may really crystallise or unmix. VASP then calculated the cells in r²SCAN+rVV10 at one k-point, without spin. A cell counts as relaxed if no force is over 0.15 eV/Å. A learned potential proposes how the ions follow a strain or a field, and directions in which it slides are pinned. That can leave one cell's modulus a fifth too high. The moduli are Voigt's averages, an upper bound. Neighbours are counted within 1.32 times the cation's usual distance to its three nearest anions, and their means are over the cations. The mean bond length averages each kind of bond's median. The formation energy is from the elements' crystals and molecules, whose runs had their own cutoff and k-meshes, with no correction. The electrons' responses are plain r²SCAN's. The spectrum is of independent electrons on a finer mesh, with the empty bands raised by HSE06's shift. Tauc's line is fitted where α is 30,000 to 100,000 per cm, and no gap is given where it ends well below the cells' lowest transitions. The index is at 633 nm, from ε∞ in a finite field, with that spectrum's dispersion.", "check_against_measurements": {"summary": "Against measurements on dense films and bulk glasses of oxides and oxynitrides, this method's mean error, and its root-mean-square error in a change, were: density 1% low and 5% (45 cases); Young's modulus 18% low and 21% (29 cases); index 1% high and 3% (34 cases); dielectric constant κ 3% low and 37% (76 cases); Tauc gap 13% low and 23% (31 cases, and 1 with no value). Over amorphous materials of all sorts, they were 1% high and 2% for 50 bond lengths, and 1% high and 13% for 53 coordination numbers. No formation energy or thermal conductivity was compared.", "properties": {"density": {"bar": "met", "least_change_taken_as_resolved": "12%"}, "Young's modulus": {"bar": "missed, with an error in a change of 21% (23% among films), against a bar of 11% and 64% for predicting no change", "least_change_taken_as_resolved": "26%"}, "refractive index": {"bar": "missed, with an error in a change of 4.1% among films, against a bar of 3.5% and 19% for predicting no change", "least_change_taken_as_resolved": "7%"}, "dielectric constant κ": {"bar": "missed, with an error in a change of 37% (45% among films), against a bar of 15% and 90% for predicting no change", "least_change_taken_as_resolved": "57%"}, "Tauc gap": {"bar": "missed, with an error in a change of 23%, against a bar of 9% and 39% for predicting no change", "least_change_taken_as_resolved": "26%"}, "mean bond length": {"bar": "missed, with an error in a change of 2.7% among films, against a bar of 2% and 22% for predicting no change", "least_change_taken_as_resolved": "4%"}, "mean coordination number": {"bar": "missed, with an error in a change of 13% (15% among films), against a bar of 10% and 69% for predicting no change", "least_change_taken_as_resolved": "17%"}}}, "atoms_in_the_cell": {"Al": 6, "O": 67, "Si": 24, "Ti": 5}, "density_g_per_cm3": 2.43, "youngs_modulus_gpa": 57.656, "mean_coordination": 4.029, "mean_bond_length_angstrom": 1.672, "formation_energy_ev_per_atom": -2.996, "bulk_modulus_gpa": 38.411, "shear_modulus_gpa": 23.066, "failures": [], "structure_from_the_learned_potential": {"cubic_cell_side_angstrom": 11.388, "positions_angstrom": {"Al": [[9.483, 11.338, 7.991], [10.993, 4.662, 4.975], [3.972, 5.702, 2.311], [7.234, 10.504, 6.829], [7.433, 3.944, 10.645], [8.042, 0.009, 3.81]], "O": [[9.143, 4.925, 10.553], [4.549, 0.095, 6.459], [10.317, 7.511, 7.575], [0.735, 6.218, 8.868], [7.694, 5.653, 2.639], [7.213, 2.612, 9.543], [1.178, 9.847, 7.112], [10.811, 2.905, 9.418], [10.606, 5.677, 1.79], [7.239, 0.183, 10.478], [8.439, 3.462, 3.898], [4.559, 0.13, 3.756], [1.117, 4.667, 10.823], [2.383, 10.913, 0.506], [9.382, 1.455, 11.264], [6.157, 6.889, 7.135], [2.697, 4.479, 8.616], [5.119, 7.772, 9.398], [9.326, 10.458, 3.156], [10.651, 1.07, 7.416], [8.801, 1.046, 4.972], [9.898, 8.283, 1.919], [10.818, 8.849, 5.437], [0.587, 1.112, 10.961], [5.656, 2.105, 5.166], [3.113, 9.254, 2.393], [10.925, 3.247, 0.849], [3.575, 8.659, 11.302], [10.34, 3.087, 5.64], [3.823, 2.265, 7.786], [5.342, 0.662, 8.92], [8.297, 7.715, 5.896], [4.932, 10.594, 1.062], [6.743, 10.958, 5.173], [6.84, 3.917, 0.87], [2.993, 4.411, 1.732], [0.926, 10.156, 9.855], [3.698, 4.231, 6.153], [0.429, 4.124, 3.535], [11.386, 5.092, 6.649], [1.561, 2.218, 2.1], [4.23, 2.014, 1.595], [7.719, 7.82, 9.056], [7.147, 5.387, 5.173], [7.725, 0.528, 7.877], [2.758, 8.629, 8.779], [10.465, 1.977, 3.151], [5.323, 4.583, 3.201], [0.983, 7.665, 2.421], [5.345, 6.143, 1.32], [2.869, 11.277, 8.494], [1.439, 2.817, 7.068], [11.248, 10.387, 1.043], [1.304, 7.299, 6.477], [1.936, 8.917, 4.594], [11.25, 7.06, 11.349], [3.243, 6.824, 3.388], [3.011, 6.429, 10.244], [6.987, 0.712, 2.619], [9.647, 10.868, 9.615], [8.989, 9.939, 6.941], [8.718, 10.28, 0.658], [9.682, 5.698, 4.519], [6.186, 9.466, 7.647], [3.355, 2.893, 3.871], [6.781, 5.306, 9.723], [8.413, 5.534, 7.49]], "Si": [[3.507, 9.852, 0.965], [6.376, 5.056, 1.9], [8.296, 5.079, 4.018], [8.781, 11.359, 10.877], [6.263, 8.024, 8.325], [11.065, 7.239, 1.593], [1.918, 5.421, 9.661], [10.791, 2.188, 10.909], [0.233, 6.509, 7.387], [2.326, 8.124, 3.215], [0.893, 10.949, 11.295], [9.502, 2.343, 4.423], [7.504, 6.352, 6.415], [2.904, 3.502, 7.369], [3.623, 7.873, 9.923], [3.032, 2.897, 2.235], [6.844, 1.101, 9.221], [9.613, 8.463, 6.441], [9.834, 9.887, 1.754], [4.109, 0.705, 7.904], [1.908, 9.981, 8.572], [1.009, 8.78, 5.884], [5.325, 0.505, 5.106], [0.164, 2.962, 2.442]], "Ti": [[11.106, 2.752, 7.514], [8.238, 6.074, 9.235], [10.845, 5.248, 0.024], [4.7, 3.603, 4.731], [5.277, 0.607, 2.132]]}}, "structure_relaxed_by_dft": {"cubic_cell_side_angstrom": 11.363, "positions_angstrom": {"Al": [[9.474, 11.312, 7.963], [10.974, 4.649, 4.979], [3.97, 5.691, 2.304], [7.222, 10.489, 6.801], [7.432, 3.937, 10.622], [8.016, 0.008, 3.804]], "O": [[9.124, 4.902, 10.54], [4.506, 0.094, 6.423], [10.292, 7.508, 7.573], [0.703, 6.189, 8.888], [7.682, 5.663, 2.633], [7.212, 2.619, 9.506], [1.147, 9.821, 7.111], [10.775, 2.908, 9.395], [10.601, 5.651, 1.8], [7.207, 0.186, 10.446], [8.417, 3.458, 3.879], [4.545, 0.149, 3.715], [1.139, 4.632, 10.827], [2.383, 10.899, 0.511], [9.353, 1.451, 11.247], [6.144, 6.866, 7.14], [2.665, 4.464, 8.58], [5.125, 7.779, 9.404], [9.298, 10.427, 3.162], [10.647, 1.063, 7.385], [8.77, 1.04, 4.973], [9.867, 8.252, 1.919], [10.795, 8.801, 5.408], [0.584, 1.111, 10.928], [5.65, 2.107, 5.16], [3.115, 9.248, 2.404], [10.896, 3.235, 0.853], [3.542, 8.631, 11.292], [10.3, 3.085, 5.634], [3.798, 2.265, 7.751], [5.33, 0.671, 8.875], [8.272, 7.693, 5.88], [4.941, 10.56, 1.053], [6.715, 10.934, 5.148], [6.834, 3.906, 0.871], [2.983, 4.405, 1.73], [0.917, 10.119, 9.843], [3.679, 4.241, 6.115], [0.435, 4.101, 3.541], [11.348, 5.076, 6.656], [1.561, 2.199, 2.086], [4.226, 2.013, 1.55], [7.72, 7.818, 9.034], [7.13, 5.368, 5.165], [7.719, 0.531, 7.847], [2.758, 8.603, 8.755], [10.442, 1.96, 3.148], [5.313, 4.576, 3.185], [0.987, 7.657, 2.429], [5.333, 6.142, 1.306], [2.849, 11.255, 8.48], [1.424, 2.819, 6.993], [11.219, 10.364, 1.046], [1.303, 7.273, 6.491], [1.949, 8.891, 4.605], [11.227, 7.036, 11.334], [3.253, 6.81, 3.387], [3.016, 6.402, 10.216], [6.986, 0.736, 2.609], [9.621, 10.847, 9.589], [8.973, 9.918, 6.916], [8.689, 10.25, 0.657], [9.671, 5.693, 4.513], [6.177, 9.455, 7.622], [3.365, 2.864, 3.852], [6.771, 5.315, 9.717], [8.404, 5.523, 7.489]], "Si": [[3.504, 9.834, 0.97], [6.37, 5.058, 1.889], [8.284, 5.076, 4.008], [8.749, 11.33, 10.852], [6.254, 8.018, 8.313], [11.045, 7.217, 1.607], [1.914, 5.397, 9.65], [10.761, 2.184, 10.883], [0.222, 6.489, 7.398], [2.335, 8.112, 3.221], [0.891, 10.925, 11.275], [9.472, 2.334, 4.415], [7.485, 6.331, 6.41], [2.884, 3.5, 7.325], [3.62, 7.854, 9.909], [3.032, 2.883, 2.217], [6.832, 1.109, 9.183], [9.588, 8.442, 6.422], [9.804, 9.859, 1.757], [4.084, 0.706, 7.875], [1.897, 9.951, 8.562], [1.006, 8.751, 5.882], [5.3, 0.507, 5.078], [0.166, 2.947, 2.439]], "Ti": [[11.075, 2.749, 7.49], [8.234, 6.077, 9.234], [10.838, 5.226, 0.025], [4.696, 3.601, 4.717], [5.285, 0.617, 2.098]]}}, "run_times": ["melt and quench on the learned potential PET-MAD-S 1.6 (with VASP's single points, to correct its pressure), 6 runs (100 to 102 atoms): 3,544 to 5,283 s each on 4 vCPUs (Intel Xeon).", "r²SCAN+rVV10 relaxation in VASP, 6 runs (100 to 102 atoms): 348 to 1,664 s each on 16 vCPUs (AMD EPYC, Intel Xeon).", "r²SCAN response to a field in VASP, 4 runs (100 to 102 atoms): 905 to 2,235 s each on 16 vCPUs (AMD EPYC, Intel Xeon).", "r²SCAN response to a field in VASP (again, by damped steps, as the Born charges had missed their sum rule), 4 runs (100 to 102 atoms): 2,521 to 3,232 s each on 16 vCPUs (AMD EPYC).", "r²SCAN+rVV10 force constants in VASP, 4 runs (100 to 102 atoms): 647 to 859 s each on 16 vCPUs (AMD EPYC, Intel Xeon).", "r²SCAN+rVV10 elastic constants in VASP, 6 runs (100 to 102 atoms): 823 to 2,060 s each on 16 vCPUs (AMD EPYC, Intel Xeon).", "HSE06 levels in VASP, 4 runs (100 to 102 atoms): 133 to 216 s each on 16 vCPUs (AMD EPYC, Intel Xeon).", "r²SCAN optical spectrum in VASP, 4 runs (100 to 102 atoms): 474 to 1,013 s each on 16 vCPUs (AMD EPYC, Intel Xeon)."]}